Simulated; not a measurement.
{"formula": "MgZrAu2Ga2", "space_group": "P-6m2", "property": "Mössbauer parameters", "of": {"nucleus": "197Au"}, "method": {"name": "r²SCAN", "program": "dft", "known_error": "Those of linear gold(I) were 11 to 38% too small, and those of square-planar gold(III) up to 1.9 mm/s off, most of all where the measured one is near zero."}, "notes": ["Spin–orbit coupling is left out, which can move the gradients at and beside Au. In our tests it moved some heavy elements' by next to nothing, and Bi's in Bi₂Se₃ by over half.", "The line was fitted to shifts from −1.47 to +2.45 mm/s, so one outside that range may be further off."], "values": {"sites": {"Au": {"isomer_shift_mm_per_s": null, "quadrupole_splitting_mm_per_s": 3.18, "Vzz_1e21_V_per_m2": 30.0, "asymmetry": 0, "Vzz_axis": "along c"}}}, "structure": {"cell": {"a": 4.403, "c": 6.486}, "sites": [["Mg", "1a", 0, 0, 0], ["Zr", "1b", 0, 0, 0.5], ["Au", "2h", "1/3", "2/3", 0.2404], ["Ga", "2i", "2/3", "1/3", 0.2861]], "relaxed_in": "r²SCAN", "starting_structure": "a calculated one, made by putting other elements into a structure from the Materials Project or the Crystallography Open Database and relaxing it with the learned potential PET-OMat"}, "ground_state": {"method": "r²SCAN", "program": "dft", "energy_above_hull_meV_per_atom": 8, "magnetic_order": "none"}, "notes_on_the_results": {"notes": ["The parameters are for atoms at rest. Velocities are for the γ ray of 77.3 keV. The splitting has the sign of eQVzz, for the ground level's tabulated quadrupole moment Q of +547 mb (Stone, IAEA, INDC(NDS)-0833, 2021).", "At Au the isomer shift comes out as +3.52 mm/s.", "By Löwdin's projections in the DFT code, Au's d orbitals hold 9.62 electrons, and dxy + dx²−y² − (dxz + dyz)/2 − dz² is −0.09, with z along the axis of Vzz. These counts move charge from anions to cations, so they compare only between sites with like neighbours, and to about 0.03 electron. A positive imbalance makes Vzz more positive, but uneven p orbitals, which aren't counted, often outweigh it.", "The isomer shift is against a source in Pt, from the density at the nucleus by a straight line that is fitted to the measured shifts of 12 sites. It misses those by nearly a fifth of their range, so the shift isn't given as a value."]}, "run_times": {"this_property": ["r²SCAN single point with electric field gradients (6 atoms, 4,693 k-points): 34 s on 4 vCPUs (Intel Xeon).", "r²SCAN single point with electric field gradients on a coarser k-mesh as a check (6 atoms, 2,250 k-points): 41 s on 4 vCPUs (Intel Xeon).", "r²SCAN single point (6 atoms, 968 k-points): 22 s on 4 vCPUs (AMD EPYC).", "Together these used 6.5 vCPU-minutes."]}}